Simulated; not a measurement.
{"formula": "Be2SnSiAs4", "space_group": "I-4", "property": "point defect", "of": {"defect": "Li on Be's site", "site": ["Be", "2c", 0, 0.5, 0.25]}, "method": {"name": "r²SCAN supercell at one k-point, searched from several starting structures in PBEsol, corrected for its size, and set against HSE06's band edges", "program": "VASP 6.6.1, with our DFT code for the band edges and the permittivity, and pydefect 0.10.1 for the correction", "known_error": "Twenty-four acceptors' levels were 0.26 eV from measured ones on average, and mostly too deep; formation energies were 0.5 eV off for Schottky and Frenkel pairs, nearly all in halides, and a like calculation of neutral oxygen vacancies was 0.8 eV off."}, "notes": ["Charges from +1 to −1 were calculated, in a supercell of 48 atoms whose images lie 10.2 Å apart. There, at one mean-value k-point, away from Γ, VASP relaxed nine defect structures with PBEsol, and then, with r²SCAN, the best at each charge that the defect held. A relaxation stops, often at its first step in the second functional, once it is predicted to gain under 4 meV more in the first or 8 meV in the second, and that gain is counted. One that runs out of steps may have up to 50 meV left. The size correction (after Kumagai and Oba) uses a static permittivity of 12.0 to 12.1 by axis. Of two sites it is on the one that is lowest at a charge of −1, by 0.30 eV in PBEsol. Its other charges were started only there, and on another site its levels may differ.", "Only the nearest neighbours are listed, so longer bonds may be left out.", "The remaining notes are on the crystal's structure and ground state.", "With spin–orbit coupling a gap in r²SCAN is usually too narrow, so it needn't be nearer the real one than the gap without."], "caution": "Some of these results are doubtful; see the notes after them.", "structure": {"cell": {"a": 5.475, "c": 10.974}, "sites": [["Be", "2a", 0, 0, 0], ["Be", "2c", 0, 0.5, 0.25], ["Sn", "2b", 0, 0, 0.5], ["Si", "2d", 0, 0.5, 0.75], ["As", "8g", 0.2164, 0.23, 0.1322]], "relaxed_in": "r²SCAN", "starting_structure": "a calculated one from the Open Quantum Materials Database"}, "values": {"host_band_gap_eV": 1.31, "stable_charges": [0, -1], "transition_levels": [{"charges": "0/-1", "above_valence_band_eV": 0.03, "below_conduction_band_eV": 1.28, "kind": "shallow acceptor"}], "formation_energy_with_fermi_level_at_valence_band_top_eV": {"0": 0.97, "-1": 1.0}, "formation_energy_with_fermi_level_in_mid_gap_eV": 0.35, "growth_for_these_energies": {"favours_the_defect": "most", "chemical_potentials_from_elements_at_0_K_eV": {"Li": -1.15, "Be": -0.77}, "in_equilibrium_with": ["the phases into which the crystal would decompose, in its place", "solid BeSiAs₂ from the Materials Project", "solid BeSnAs₂ from the Materials Project", "solid Li₅SiAs₃ (structure by analogy)", "solid Li₃Si₃As₇ (structure by analogy)", "solid LiSn₂As₃ from Alexandria"]}}, "ground_state": {"method": "r²SCAN", "program": "our DFT code", "energy_above_hull_meV_per_atom": 14, "magnetic_order": "none"}, "notes_on_the_results": {"notes": ["Aligned by the mean electrostatic potential, HSE06's valence-band top lies 0.21 eV below r²SCAN's, and its conduction-band bottom 0.15 eV above r²SCAN's, whose gap is 0.95 eV with the supercell's settings. These values leave out spin–orbit coupling, which narrows the ground state's gap by 0.10 eV. Unless it is said below, a deep level stays put while those edges move, so its depth changes by that edge's shift.", "The level (0/−1) is shallow: no deeper state of its hole was found by a search that began in PBEsol, and a hydrogen-like model with a calculated band mass of 0.33 free-electron masses binds it by roughly 0.031 eV.", "At a charge of −1, it has 4 As at 2.43 Å, where Be had 4 As at 2.29 Å.", "These energies put the crystal 14 meV per atom above its competing phases of other formulas, which is within the functional's error, so it is taken as level with them, which narrows the chemical potentials' range or fixes them.", "With the Fermi level at the valence-band top, the formation energy is 1.71 eV at a charge of +1. By these runs that charge is never stable, and in a larger cell the defect may not keep it.", "With the Fermi level less than 0.31 eV below the conduction-band bottom its energy is below zero, so it would form until it had pushed the Fermi level back.", "The remaining notes are on the crystal's structure and ground state.", "At its size, the gap in r²SCAN is typically 20 to 40% too narrow, by our tests, and can be under half the real one."]}, "run_times": {"this_property": ["Our DFT code, r²SCAN single point (8 atoms, 75 k-points): 7 s on 4 vCPUs (AMD EPYC).", "Our DFT code, HSE06 single point with band energies (8 atoms, 5×5×5 k-mesh, bands at 4 k-points): 92 s on 16 vCPUs (AMD EPYC).", "Our DFT code, r²SCAN single point with band energies (8 atoms, 128 k-points, bands at 4 k-points): 9 s on 4 vCPUs (AMD EPYC).", "Our DFT code, r²SCAN DFPT Γ-point phonons, permittivity and Born charges with their ground state (8 atoms, 128 k-points, 432-point k-mesh for the density and further k-points of its own for the field's response): 82 s on 16 vCPUs (AMD EPYC).", "pydefect, finite-size charge corrections, 9 runs: 2 s each on 4 vCPUs, summing to 18 s.", "Its runs, timed or not, include those on the perfect crystal, and any on an element, but not those behind its hull of competing phases."]}}